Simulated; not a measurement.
{"formula": "LaGaSi", "space_group": "P3m1", "property": "Bader charges", "method": {"name": "r²SCAN, with Bader's analysis of the density", "program": "our DFT code", "known_error": "In our tests on over 100 crystals, our DFT code's and VASP's mean charges of an element differed by 0.01 e in the median, and by about 0.3 e at most, in perchlorates, where our DFT code's match a calculation with all the electrons."}, "notes": ["A Bader charge is not an oxidation state: in a salt it's usually smaller, and in an alloy it also counts how the atoms share the space.", "Our own script averages the atoms' charges, and gives any maximum of the density on a bond between two like atoms of a non-metal or metalloid to those atoms.", "Electrons between the atoms, as in an electride, count as an atom's unless the density has a maximum there."], "caution": "The crystal's structure or ground state is in some doubt; see the notes after the results.", "structure": {"cell": {"a": 4.162, "c": 4.53}, "sites": [["La", "1a", 0, 0, 0], ["Ga", "1b", "1/3", "2/3", 0.4551], ["Si", "1c", "2/3", "1/3", 0.5363]], "relaxed_in": "r²SCAN", "starting_structure": "a calculated one from the Alexandria database"}, "values": {"mean_charges_e": {"La": 1.39, "Ga": -0.5, "Si": -0.88}, "mean_basin_volumes_Å3": {"La": 23.5, "Ga": 20.8, "Si": 23.7}}, "ground_state": {"method": "r²SCAN", "program": "our DFT code", "energy_above_hull_meV_per_atom": 10, "magnetic_order": "none"}, "notes_on_the_results": {"notes": ["The remaining notes are on the crystal's structure and ground state.", "The crystal lies 10 meV per atom above another structure of this formula, one from the Materials Project in space group I4_1md."]}, "run_times": {"this_property": ["Our DFT code, r²SCAN single point with Bader charges (3 atoms, 3,645 k-points): 24 s on 4 vCPUs (AMD EPYC)."]}}